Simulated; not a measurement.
{"formula": "Ba2Sn3O8", "space_group": "C2/m", "property": "point defect", "of": {"defect": "K on Ba's site"}, "method": {"name": "DD-RSH-CAM supercell at one k-point, with the atoms held where r²SCAN left them after a search in PBEsol, and corrected for its size", "program": "VASP 6.6.1, with our DFT code for the band gap and the permittivities, and pydefect 0.10.1 for the correction", "known_error": "Four deep acceptors' levels were 0.4 to 1.2 eV deeper than measured."}, "notes": ["Charges from +3 to −1 were calculated, in a supercell of 65 atoms whose images lie 10.2 Å apart. There, at one mean-value k-point, away from Γ, VASP relaxed 15 defect structures with PBEsol, and then, with r²SCAN, the best at each charge that the defect held. A relaxation stops, often at its first step in the second functional, once it is predicted to gain under 4 meV more in the first or 8 meV in the second, and that gain is counted. One that runs out of steps may have up to 50 meV left. The size correction (after Kumagai and Oba) uses a static permittivity of 9.3 to 10.4 by axis.", "VASP then ran DD-RSH-CAM on four of the defect's structures and on the perfect cell, with the atoms held. Those are the states that were stable in r²SCAN or might become so, and the hybrid hasn't tested any other charge. The valence-band top is the perfect cell's highest level, moved by r²SCAN's step from its k-point to the true top, and the gap of 5.5 eV is DD-RSH-CAM's by our DFT code. These values leave out spin–orbit coupling, which hardly changes the ground state's gap. DD-RSH-CAM's share of exact exchange falls from 100% at short range to 28% at long range, which is the inverse of the crystal's electronic permittivity, and is half way between at 0.4 Å.", "This K has no valence electron left to give once the defect's charge is −1, so at +1 the further holes are on the host's atoms. Only the nearest neighbours are listed, so longer bonds may be left out.", "The remaining notes are on the crystal's structure and ground state.", "The gap in r²SCAN is typically 20 to 30% too narrow, by our tests."], "caution": "Some of these results are doubtful; see the notes after them.", "structure": {"cell": {"a": 12.628, "b": 6.49, "c": 5.475, "beta": 110.01}, "sites": [["Ba", "4i", 0.2822, 0, 0.832], ["Sn", "2a", 0, 0, 0], ["Sn", "4h", 0, 0.2594, 0.5], ["O", "4i", 0.0914, 0, 0.4031], ["O", "4i", 0.3966, 0, 0.5215], ["O", "8j", 0.0929, 0.2169, 0.8853]], "relaxed_in": "r²SCAN", "starting_structure": "a calculated one, made by putting other elements into a structure from the Materials Project or the Crystallography Open Database and relaxing it with the learned potential PET-OMat"}, "values": {"host_band_gap_eV": 5.52, "stable_charges": [1, 0, -1], "transition_levels": [{"charges": "+1/0", "above_valence_band_eV": 1.83, "below_conduction_band_eV": 3.7}, {"charges": "0/-1", "above_valence_band_eV": 2.14, "below_conduction_band_eV": 3.38}]}, "ground_state": {"method": "r²SCAN", "program": "our DFT code", "energy_above_hull_meV_per_atom": 46, "magnetic_order": "none"}, "notes_on_the_results": {"notes": ["As the Fermi level rises through the gap, the defect's charge goes from +1 to 0, then −1. (+1/0) lies 1.83 eV above the valence-band top and 3.70 eV below the conduction-band bottom. (0/−1) lies 2.14 eV above the valence-band top and 3.38 eV below the conduction-band bottom.", "Counting from the valence-band top, the study from r²SCAN's energies, in HSE06's gap of 3.9 eV, has (+1/0) unsettled at 0.13 eV; (0/−1) at 1.16 eV. That puts (0/−1) 2.70 eV below HSE06's conduction-band bottom. That study's energy at a charge of 0 isn't plain r²SCAN's, whose self-interaction tends to spread a carrier. The trapped hole's energy is taken from its orbital, as calculated in the same structure without that carrier.", "At a charge of −1, it has 6 O at 2.62 to 2.96 Å, where Ba had 6 O at 2.57 to 2.87 Å. At a charge of 0, with one unpaired electron and 75% of the atoms' spin on one O, it has 6 O at 2.62 to 2.95 Å, where Ba had 6 O at 2.57 to 2.87 Å. At a charge of +1, it has 6 O at 2.59 to 2.94 Å, where Ba had 6 O at 2.57 to 2.87 Å, and one O atom has moved 1.5 Å off its site, and two O have formed a bond of 1.53 Å.", "At a charge of +1, DD-RSH-CAM leaves a force of 1.6 eV/Å, net of any in the perfect cell, on an atom, so that state might gain up to some tenths of an eV by relaxing. With self-interaction taken out, the study in r²SCAN traps a hole 1.16 eV from the valence-band top, at a charge of 0. Methods can differ by half an eV or more on such a carrier, even on one structure.", "In the study in r²SCAN, the last hole at a charge of +1 is bound hardly more deeply, if at all, than one that traps itself in the perfect crystal, which gains 0.63 eV with its self-interaction avoided. So it may belong or pass to the host, and that charge may not be stable. In our tests on nine oxides of Zn, Cd or main-group metals, DD-RSH-CAM's gap was always wider than the measured one, by 0.7 eV on average. So this gap may be too wide, and levels may lie nearer one edge or both than is given."]}, "run_times": {"this_property": ["Our DFT code, r²SCAN DFPT permittivity and Born charges with their ground state (13 atoms, 48 k-points, further k-points of its own for the field's response): 17 s on 4 vCPUs (AMD EPYC 9R45).", "Our DFT code, RPA@r²SCAN dielectric matrix at one q-point with its ground state (13 atoms, 4 k-points, 879 empty bands, 150 eV screening cutoff): 28 s on 16 vCPUs (AMD EPYC).", "Our DFT code, DD-RSH-CAM single point (13 atoms, 48 k-points): 66 s on 16 vCPUs (AMD EPYC).", "Our DFT code, DD-RSH-CAM's screened stand-in single point with band energies (13 atoms, 48 k-points, bands at 3 k-points): 2.7 min on 16 vCPUs (AMD EPYC).", "Our DFT code, r²SCAN single point (13 atoms, 48 k-points): 6 s on 4 vCPUs (AMD EPYC 9R45).", "Our DFT code, HSE06 single point with band energies (13 atoms, 48 k-points, bands at 3 k-points): 82 s on 16 vCPUs (AMD EPYC).", "Our DFT code, r²SCAN single point with band energies (13 atoms, 100 k-points, bands at 4 k-points): 16 s on 4 vCPUs (AMD EPYC).", "Our DFT code, r²SCAN DFPT Γ-point phonons, permittivity and Born charges with their ground state (13 atoms, 48 k-points, further k-points of its own for the field's response): 29 s on 16 vCPUs (AMD EPYC).", "pydefect, finite-size charge corrections, 28 runs: 2 to 3 s each on 4 vCPUs (AMD EPYC), summing to 65 s.", "Its runs, timed or not, include those on the perfect crystal, and the semilocal search for the defect's structures."]}}